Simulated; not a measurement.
{"what": "Modifying a surface, as before an etch: N replaced by O, on bare ZrN(100)", "coverage": "2 exchanges in the cell, which is 2.4 per nm², or 1/4 for each (1×1) cell of the unreconstructed face", "series": "The coverage changes, through 1, 2, 4, 6 and 8 in the cell.", "method": "Plane-wave PAW DFT in our DFT code, with a smooth cutoff centred on 570 eV, a shifted 4×4 mesh, a dipole correction, and Gaussian smearing of 0.2 eV, extrapolated to zero. Slabs and gases were relaxed in r²SCAN+rVV10. RPBE and rev-vdW-DF2 are single points on the r²SCAN+rVV10 structures and lattice, and of those only rev-vdW-DF2 has dispersion. The cell keeps the untreated lattice, so a modified layer can be strained. Energies have no zero-point, thermal or spin–orbit terms, and none is a barrier. Each slab's energy had a search for lower electronic states, spin-polarised ones included. Each gas is the lowest of a few shapes, in each functional's own lowest spin, which needn't be the measured ground state.", "starting_surface": "Zr₃₂N₃₂, over 83.8 Å². The slab was cut from the bulk crystal, with 4 atomic layers. The lowest 2 are held at the bulk's places.", "search": "Basin hopping with short anneals, on the learned potentials PET-MAD-XS and PET-MAD-S (1.6), which have no spin, tried 8,419 structures, with the added atoms on the surface, in its bonds and beneath it. The surface's own atoms could move, but none was added or lost beyond the exchange, which fixes only the net composition. A structure didn't count if a molecule had come off, if two like added atoms had bonded, if one lay among the held atoms, or if it stood over 6 Å above the starting top. DFT calculated 4 of them and relaxed 2, with PET-MAD-S choosing the optimiser's steps. DFT ranked them without spin, apart from the few that had a search for lower states. The lowest in this cell needn't be the real surface's form, nor one that it can reach.", "known_errors": "This surface's values haven't been checked against measurements. On elemental metals, r²SCAN+rVV10 overbound 14 measured adatoms by a mean 12% of their bonds (0.41 eV), and RPBE erred by 5%. Against nine measured enthalpies of reactions among main-group gases, the bare electronic energies were off by a mean 2% (0.16 eV) in r²SCAN+rVV10, 8% in RPBE, 5% in rev-vdW-DF2 and 2% in HSE06. Against four of tungsten's fluorides, which also lack spin–orbit coupling, r²SCAN+rVV10 overbound by a mean 7% (0.9 eV). Removal energies haven't been checked against measurements, and aren't etch rates. They can jump by several eV between coverages, with how well the hole heals. Of about 1,600 whose remaining atoms another calculation also reached, a fifth were over 10% lower with the rest in its lowest known form. RPBE's removal energies can be far below the others'. In one test each on Si, TiN and HfO₂, relaxing the slabs in RPBE at its own volume raised them by 1, 5 and 19% (up to 0.65 eV), which closed under a fifth of that difference. A second search, twice as hard and from another seed, ended over 0.05 eV a cell above or below the first in 3 of 78 plain overlayers, and in 33 of 76 rebuilt layers. Those 33 differed by a median 3% of the mean reaction energy (0.04 eV), and four by over 10%. On the same structures and one k-point, VASP differed from our DFT code by a mean 0.7% in both 173 reaction energies (0.01 eV) and 100 removal energies (0.03 eV).", "lowest_structure_in_r²SCAN+rVV10": "The added atoms lie on the surface, and break none of its back bonds.", "reaction_energies_eV (negative is downhill)": [{"reaction": "N(surface) + H₂O(g) + 1/2 H₂(g) → O(surface) + NH₃(g)", "mean_from_the_starting_surface": {"r²SCAN+rVV10": -0.33, "RPBE": -0.27, "rev-vdW-DF2": -0.33}, "methods_on_its_sign": "they agree", "mean_from_1_to_2_in_the_cell": {"r²SCAN+rVV10": -0.29, "RPBE": -0.21, "rev-vdW-DF2": -0.28}}, {"reaction": "N(surface) + 1/2 O₂(g) → O(surface) + 1/2 N₂(g)", "mean_from_the_starting_surface": {"r²SCAN+rVV10": -1.82, "RPBE": -1.82, "rev-vdW-DF2": -1.91}, "methods_on_its_sign": "they agree"}], "taking_off_an_atom": {"about": "The energy to take one atom of the surface into the gas, alone or with ligands from within 5 Å. PET-MAD-S ranked up to 12 unlike atoms that have enough within that reach, mostly with only their own and the nearest others, and DFT relaxed what the easiest of those left behind. That had no further search, so each value is an upper bound on its reaction's energy in this cell. A lone atom was taken from a modified site. Bonds and moves are net changes, since a like atom can drop into the hole. Only these products were tried.", "from_this_surface": [{"leaves_as": "Zr(g)", "its_unpaired_electrons_in_r²SCAN+rVV10": 4, "energy_eV": {"r²SCAN+rVV10": 7.53, "RPBE": 6.93, "rev-vdW-DF2": 8.15}, "methods_on_the_sign": "they agree", "bonds_cut": {"Zr–N": 3, "Zr–O": 2}, "atoms_tried": 3, "largest_move_of_the_rest_Å": 0.23}, {"leaves_as": "ZrO₂(g)", "its_unpaired_electrons_in_r²SCAN+rVV10": 0, "energy_eV": {"r²SCAN+rVV10": 10.46, "RPBE": 8.13, "rev-vdW-DF2": 10.21}, "methods_on_the_sign": "they agree", "bonds_cut": {"Zr–N": 3, "Zr–O": 8}, "its_ligands": "It had 2 of its 2 ligands already.", "atoms_tried": 2, "largest_move_of_the_rest_Å": 0.23}, {"leaves_as": "NO(g)", "its_unpaired_electrons_in_r²SCAN+rVV10": 1, "energy_eV": {"r²SCAN+rVV10": 10.46, "RPBE": 8.82, "rev-vdW-DF2": 10.2}, "methods_on_the_sign": "they agree", "bonds_cut": {"Zr–N": 5, "Zr–O": 5}, "its_ligands": "It had none of its 1 ligand, and took 1 from other atoms.", "atoms_tried": 2, "largest_move_of_the_rest_Å": 0.11}], "from_the_starting_surface": [{"leaves_as": "Zr(g)", "its_unpaired_electrons_in_r²SCAN+rVV10": 4, "energy_eV": {"r²SCAN+rVV10": 8.88, "RPBE": 8.31, "rev-vdW-DF2": 9.48}, "methods_on_the_sign": "they agree", "bonds_cut": {"Zr–N": 5}, "atoms_tried": 1, "largest_move_of_the_rest_Å": 0.18}]}, "the_modified_layer": {"about": "All in r²SCAN+rVV10, as means over each group. For the surface's own atoms, two numbers are the values before and after the modification. Bonds are judged by distance. A back bond joins two of the starting surface's atoms, other than H and terminal groups, and counts as broken once it's 25% longer or another atom has gone into it. ICOHP (more negative for a stronger covalent bond, and not a bond energy) and the bond order ICOBI come from our DFT code's own, still provisional projection, and compare only between bonds of the same elements. Bader's charges are left out where their basins are in doubt. Löwdin's depend on the projection, and show only trends.", "added_atoms": [{"atoms": "2 O, bonded to 5 Zr", "height_over_those_Å": 0.5, "Bader_charge_e": -1.52, "Löwdin_charge_e": -0.79, "O–Zr": {"length_Å": 2.374, "range_Å": [2.3, 2.42], "ICOHP_eV": -2.49, "ICOBI": 0.32}}], "lowest_and_highest_added_atom_over_the_starting_top_Å": [-0.09, -0.09], "mean_distance_to_the_nearest_like_added_atom_Å": {"O": 3.16}, "the_surface's_atoms": [{"atoms": "6 Zr, bonded to 1 O of the added atoms", "rise_Å": -0.01, "Bader_charge_e": [1.96, 1.93], "change_of_Löwdin_charge_e": -0.01, "back_bonds_an_atom": {"before": 5.3, "kept": 4.3, "lost_in_the_exchange": 1.0}, "kept_back_bonds": {"to": "N", "length_Å": [2.272, 2.252], "ICOHP_eV": [-3.51, -3.66], "ICOBI": [0.526, 0.551]}}, {"atoms": "2 Zr, bonded to 2 O of the added atoms", "rise_Å": 0.01, "Bader_charge_e": [2.0, 1.92], "change_of_Löwdin_charge_e": -0.02, "back_bonds_an_atom": {"before": 5.0, "kept": 3.0, "lost_in_the_exchange": 2.0}, "kept_back_bonds": {"to": "N", "length_Å": [2.251, 2.183], "ICOHP_eV": [-3.76, -4.36], "ICOBI": [0.599, 0.708]}}], "broken_back_bonds_in_the_cell": 0}, "levels_eV": {"work_function_before_and_after": {"r²SCAN+rVV10": [2.29, 2.46], "RPBE": [2.13, 2.16], "rev-vdW-DF2": [2.72, 2.8]}, "its_change": {"r²SCAN+rVV10": 0.17, "RPBE": 0.03, "rev-vdW-DF2": 0.08}}, "other_structures": {"others_that_r²SCAN+rVV10_relaxed_to_within_0.01_to_0.2_eV_a_cell": 0, "some_with_other_sites_or_bonds (which needn't be the next lowest)": [{"r²SCAN+rVV10_energy_above_this_one_eV_a_cell": 0.65, "added_atoms": "1 O bonded to 5 Zr; 1 O bonded to 6 Zr, with at least one of those over 0.6 Å above it. Broken bonds of the surface's own: 0."}]}, "structure": {"about": "Relaxed in r²SCAN+rVV10, in Cartesian Å, and without its 32 deepest atoms.", "cell": [[9.154, 0.0, 0.0], [0.0, 9.154, 0.0], [0.0, 0.0, 26.0]], "added": ["O 9.13 2.26 8.83", "O 6.89 0.03 8.83"], "others": ["N 9.15 6.87 8.97", "N 2.28 0.01 8.97", "N 4.58 2.28 8.97", "N 6.87 4.57 8.97", "N 4.59 6.88 8.93", "N 2.27 4.56 8.93", "Zr 0.11 9.05 8.78", "Zr 6.76 2.39 8.78", "Zr 2.39 2.30 8.78", "Zr 4.48 9.14 8.78", "Zr 0.01 4.67 8.78", "Zr 6.85 6.77 8.78", "Zr 4.56 4.59 8.77", "Zr 2.30 6.85 8.77", "N 9.14 0.01 6.61", "N 6.88 2.28 6.61", "Zr 2.29 9.15 6.60", "Zr 6.87 4.58 6.60", "Zr 0.00 6.86 6.60", "Zr 4.58 2.29 6.60", "N 0.00 4.56 6.60", "N 2.27 2.29 6.60", "N 6.86 6.88 6.60", "N 4.59 9.15 6.60", "N 4.57 4.59 6.58", "N 2.30 6.86 6.58", "Zr 4.58 6.87 6.57", "Zr 2.28 4.57 6.57", "Zr 6.87 0.00 6.53", "Zr 9.15 2.28 6.53"]}, "run_times": ["r²SCAN+rVV10 relaxation of the starting surface in our DFT code, with other functionals' single points (64 atoms): 1,320 s on 16 vCPUs (AMD EPYC).", "r²SCAN+rVV10 relaxations of a gas in our DFT code, with other functionals' single points, 8 runs (1 to 4 atoms): 29 to 800 s each on 8 vCPUs (AMD EPYC, AMD EPYC 9755, Intel Xeon).", "relaxations with the treatment undone, on the learned potential PET-MAD-S (1.6): 52 s on 32 vCPUs (AMD EPYC 9755).", "r²SCAN+rVV10 relaxations of the surfaces that products leave behind, in our DFT code, with other functionals' single points, 2 runs (61 to 63 atoms): 654 to 2,634 s each on 32 vCPUs (AMD EPYC, Intel Xeon).", "basin hopping on the learned potentials PET-MAD-XS and PET-MAD-S (1.6), 2 runs (64 atoms): 550 to 628 s each on 16 vCPUs (AMD EPYC, Intel Xeon).", "r²SCAN+rVV10 relaxations of a coverage's candidates in our DFT code, with other functionals' single points (64 atoms): 867 s on 32 vCPUs (AMD EPYC)."]}